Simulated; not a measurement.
{"formula": "Rb6Ba4Cu12Se13", "space_group": "Im-3", "property": "electric field gradients and quadrupole couplings", "method": {"name": "r²SCAN+rVV10", "program": "dft", "known_error": "In our tests on 74 crystals, 83 quadrupole couplings of various elements lay typically 10% from the measured ones, and within 25% four times in five, though small ones can be far off."}, "notes": ["The gradients are for atoms at rest. Vzz is the tensor's principal value of largest size. A coupling is the size of eQVzz/h, for the isotope's tabulated quadrupole moment Q (Stone, IAEA, INDC(NDS)-0833, 2021). A site's number counts its element's sites in the structure's order.", "The remaining notes are on the crystal's structure and ground state.", "r²SCAN+rVV10 puts Cu's and Ag's filled d levels too high, so such a compound's gap is typically 0.6 to 1.1 eV too narrow, and can close."], "structure": {"cell": {"a": 12.062}, "sites": [["Rb", "12e", 0.1485, 0, 0.5], ["Ba", "8c", 0.25, 0.25, 0.25], ["Cu", "24g", 0, 0.1956, 0.1018], ["Se", "2a", 0, 0, 0], ["Se", "24g", 0, 0.1593, 0.2956]], "relaxed_in": "r²SCAN+rVV10", "starting_structure": "a measured one from the Crystallography Open Database"}, "values": {"sites": {"Rb": {"Vzz_1e21_V_per_m2": 2.52, "asymmetry": 0.42, "isotope": "87Rb", "quadrupole_coupling_size_MHz": 8.13, "highest_NQR_line_MHz": 4.18}, "Ba": {"Vzz_1e21_V_per_m2": -7.26, "asymmetry": 0.0, "isotope": "137Ba", "quadrupole_coupling_size_MHz": 41.4, "highest_NQR_line_MHz": 20.7}, "Cu": {"Vzz_1e21_V_per_m2": -3.05, "asymmetry": 0.28, "Vzz_axis": "towards a neighbouring Se", "isotope": "63Cu", "quadrupole_coupling_size_MHz": 16.2, "highest_NQR_line_MHz": 8.22}, "Se1": {"Vzz_1e21_V_per_m2": 0.0}, "Se2": {"Vzz_1e21_V_per_m2": 11.0, "asymmetry": 0.69}}}, "ground_state": {"method": "r²SCAN+rVV10", "program": "dft", "energy_above_hull_meV_per_atom": 26, "magnetic_order": "none"}, "notes_on_the_results": {"notes": ["By Löwdin's projections, Cu's d orbitals hold 9.84 electrons, and dxy + dx²−y² − (dxz + dyz)/2 − dz² is +0.05, with z along the axis of Vzz. These counts move charge from anions to cations, so they compare only between sites with like neighbours, and to about 0.03 electron. A positive imbalance makes Vzz more positive, but uneven p orbitals, which aren't counted, often outweigh it."]}, "run_times": {"this_property": ["r²SCAN+rVV10 single point with electric field gradients (35 atoms, 4×4×4 k-mesh): 15 s on 16 vCPUs (AMD EPYC).", "r²SCAN+rVV10 single point (35 atoms, 4×4×4 k-mesh): 34 s on 16 vCPUs (AMD EPYC).", "Together these used 13 vCPU-minutes."]}}